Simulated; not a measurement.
{"formula": "CsNiBr3", "space_group": "P6_3/mmc", "property": "surface energy and band edges", "of": {"face": "(1 0 -1 1)", "termination": "0.5 Br (out of 2 Br), with half a plane of Ni at 0.41 Å, 1.5 Br (out of 2 Br) at 0.82 Å and CsBr at 2.32 Å beneath it as cut"}, "method": {"name": "r²SCAN+U+rVV10 (U = 2.4 eV on Ni) on a slab, with HSE06 for the band edges that are marked so", "program": "dft", "known_error": "Magnets with a gap are untested, and on ten faces of other crystals ionisation energies were on average 0.8 eV too low in r²SCAN and 0.4 eV off in HSE06, and up to 1.7 and 1.1 too low. No slab in those tests had a U."}, "notes": ["The slab was started in the crystal's magnetic order, and no other was tried at the face.", "The band edges are the crystal's own, and leave out the face's states in the gap.", "The moments are sizes, for each element's outermost atoms, however deep those lie. Each is within a sphere whose radius is about 0.4 of its atom's shortest bond, so a change in that bond at the face changes the value by that alone.", "The cut isn't flat, but goes round some atoms.", "The cut breaks 15.0 Cs–Br (3.73 to 3.85 Å) and 4.5 Ni–Br (2.57 Å) bonds per nm², for the two new faces together.", "With a U, the d or f electrons at a face may have several states, and no other was sought.", "The slab is bare and stoichiometric. A learned potential (PET-OMat) chose its cut and starting positions, from which r²SCAN+U+rVV10 relaxed it, with its middle held. A reconstruction may have been missed.", "The remaining notes are on the crystal's structure and ground state.", "In our tests on five chlorides and bromides, the gap in r²SCAN with a U was up to 1.5 eV too narrow.", "r²SCAN+U+rVV10 can choose the wrong magnetic order, or give one to a crystal that really has none."], "values": {"surface_energy_J_per_m2": 0.34, "ionisation_energy_eV": 7.03, "electron_affinity_eV": 4.27, "ionisation_energy_hse06_eV": 7.46, "electron_affinity_hse06_eV": 3.78, "gap_at_face_eV": 2.14, "filled_surface_states_above_valence_top_eV": 0.35, "empty_surface_states_below_conduction_bottom_eV": 0.26, "tensile_surface_stress_averaged_over_directions_N_per_m": 0.1, "outer_atoms_move_out_from_slab_middle_A": {"Br": 0.25}, "moment_within_spheres_of_topmost_atoms_μB": {"Ni": 1.63}, "their_moment_within_spheres_in_the_crystal_μB": {"Ni": 1.63}}, "structure": {"cell": {"a": 7.453, "c": 6.225}, "sites": [["Cs", "2c", "1/3", "2/3", 0.25], ["Ni", "2a", 0, 0, 0], ["Br", "6h", 0.842, 0.684, 0.25]], "relaxed_in": "r²SCAN+U+rVV10 (U = 2.4 eV on Ni)", "starting_structure": "a measured one from the Crystallography Open Database", "slab": {"atoms": 100, "thickness_A": 22.4, "surface_cell": {"a": 9.71, "b": 14.33, "gamma": 73.8}}}, "ground_state": {"method": "r²SCAN+U+rVV10", "program": "dft", "energy_above_hull_meV_per_atom": 0, "magnetic_order": "antiferromagnetic"}, "run_times": {"this_property": ["The learned potential PET-OMat, first guess at the structure, which DFT may not use (20 atoms): 12 s on 4 vCPUs (AMD EPYC).", "The learned potential PET-OMat, screening and relaxations of candidate slabs, 4 runs: from 44 s (at most 96 atoms, 1 face) to 5.0 min (at most 96 atoms, 9 faces) on 16 vCPUs, summing to 11 min.", "r²SCAN+U+rVV10 relaxation in a fixed cell, 10 runs (spin-polarised, cell with vacuum): from 25 s (20 atoms, 9 k-points, 5 steps) to 6.9 min (100 atoms, 6 k-points, 5 steps) on 16 vCPUs, summing to 24 min.", "r²SCAN+U+rVV10 single point, 18 runs (spin-polarised): from 11 s (20 atoms, 24 k-points) to 5.5 min (100 atoms, 6 k-points, cell with vacuum) on 16 vCPUs, summing to 24 min.", "r²SCAN+U+rVV10 single point (20 atoms, 4 k-points, spin-polarised, cell with vacuum): 45 s on 4 vCPUs (AMD EPYC).", "r²SCAN+U+rVV10 single point with band energies, 6 runs (spin-polarised): from 9 s (20 atoms, 18 k-points, bands at 1 k-point) to 13 min (100 atoms, 6 k-points, bands at 14 k-points, cell with vacuum) on 16 vCPUs, summing to 32 min.", "HSE06 single point with band energies (20 atoms, 18 k-points, bands at 4 k-points, spin-polarised): 40 s on 32 vCPUs (AMD EPYC).", "HSE06 single point, 5 runs (spin-polarised, cell with vacuum): from 47 s (20 atoms, 4 k-points) to 14 min (60 atoms, 4 k-points) on 16 vCPUs, summing to 27 min.", "Together these used 32 vCPU-hours.", "These runs were for 5 cuts of its faces together."]}}